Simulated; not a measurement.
{"formula": "MgGa4O7", "space_group": "C2/c", "property": "point defect", "of": {"defect": "Mg vacancy"}, "method": {"name": "r²SCAN supercell at one k-point, searched from several starting structures in PBEsol, corrected for its size, and set against HSE06's band edges", "program": "VASP 6.6.1, with our DFT code for the band edges and the permittivity, and pydefect 0.10.1 for the correction"}, "notes": ["Charges from +4 to −2 were calculated, in a supercell of 96 atoms whose images lie 10.4 Å apart. There, at one mean-value k-point, away from Γ, VASP relaxed 47 defect structures with PBEsol, and then, with r²SCAN, the best at each charge that the defect held. A relaxation stops, often at its first step in the second functional, once it is predicted to gain under 4 meV more in the first or 8 meV in the second, and that gain is counted. One that runs out of steps may have up to 50 meV left. The size correction (after Kumagai and Oba) uses a static permittivity of 6 to 26 by axis.", "O₂ is taken as no richer than at 1000 K and 1 bar, and all else is at 0 K.", "The remaining notes are on the crystal's structure and ground state.", "The gap in r²SCAN is typically 20 to 30% too narrow, by our tests."], "caution": "Some of these results are doubtful; see the notes after them.", "structure": {"cell": {"a": 12.581, "b": 8.856, "c": 5.471, "beta": 104.97}, "sites": [["Mg", "4e", 0, 0.2194, 0.25], ["Ga", "8f", 0.1212, 0.4359, 0.7133], ["Ga", "8f", 0.1465, 0.0836, 0.8319], ["O", "4e", 0, 0.4541, 0.25], ["O", "8f", 0.1014, 0.2414, 0.6141], ["O", "8f", 0.1053, 0.0849, 0.1302], ["O", "8f", 0.1994, 0.4364, 0.0553]], "relaxed_in": "r²SCAN", "starting_structure": "a guess, made by putting other elements into another crystal's structure, and relaxing or resizing it with learned potentials"}, "values": {"host_band_gap_eV": 4.5, "stable_charges": [2, 1, 0, -1, -2], "further_charges_may_be_stable": true, "transition_levels": [{"charges": "+2/+1", "above_valence_band_eV": 1.28, "below_conduction_band_eV": 3.22}, {"charges": "+1/0", "above_valence_band_eV": 1.31, "below_conduction_band_eV": 3.2}, {"charges": "0/-1", "above_valence_band_eV": 1.45, "below_conduction_band_eV": 3.05}, {"charges": "-1/-2", "above_valence_band_eV": 2.07, "below_conduction_band_eV": 2.44}], "formation_energy_with_fermi_level_at_valence_band_top_eV": {"+4": 3.77, "+3": 3.09, "+2": 2.89, "+1": 4.18, "0": 5.48, "-1": 6.93, "-2": 9.0}, "formation_energy_with_fermi_level_in_mid_gap_eV": 4.5, "growth_for_these_energies": {"favours_the_defect": "most", "chemical_potentials_from_elements_at_0_K_eV": {"Mg": -5.21}, "in_equilibrium_with": ["the phases into which the crystal would decompose, in its place", "O₂ gas at 1000 K and 1 bar", "solid Ga₂O₃ from the Materials Project", "solid MgGa₂O₄ from OQMD"]}, "opposite_growth": {"chemical_potentials_from_elements_at_0_K_eV": {"Mg": -2.96}, "in_equilibrium_with": ["the phases into which the crystal would decompose, in its place", "solid Ga₂O₃ from the Materials Project", "solid MgGa₂O₄ from OQMD", "solid GaO from our own calculations"], "adds_to_formation_energy_eV": 2.26}, "unpaired_electrons": {"+2": 0, "+1": 1, "0": 2, "-1": 1, "-2": 0}, "capture_of_a_carrier": {"charge_before": -1, "captures": "electron", "zero_phonon_line_eV": 2.44, "relaxation_energy_eV": 0.77, "mean_phonon_energy_meV": 59, "huang_rhys_factor": null, "classical_barrier_to_nonradiative_capture_eV": 0.91, "emission_peak_if_radiative_eV": 1.67, "emission_width_at_300_K_eV": 0.55}}, "ground_state": {"method": "r²SCAN", "program": "our DFT code", "energy_above_hull_meV_per_atom": 41, "magnetic_order": "none"}, "notes_on_the_results": {"notes": ["Aligned by the mean electrostatic potential, HSE06's valence-band top lies 0.81 eV below r²SCAN's, and its conduction-band bottom 0.37 eV above r²SCAN's, whose gap is 3.33 eV with the supercell's settings. Unless it is said below, a deep level stays put while those edges move, so its depth changes by that edge's shift.", "At a charge of −2, its 5 nearest O (at first 2.01 to 2.08 Å away) move about 0.1 Å outwards. At a charge of −1, with one unpaired electron and 76% of the atoms' spin on two O, its 5 nearest O (at first 2.01 to 2.08 Å away) move by up to 0.3 Å outwards and 0.1 Å inwards. At a charge of 0, with two unpaired electrons and 84% of the atoms' spin on four O, its 5 nearest O (at first 2.01 to 2.08 Å away) move by up to 0.3 Å outwards. At a charge of +1, with one unpaired electron and 73% of the atoms' spin on one O, one O atom nearby moves 1.6 Å, and then has 1 O at 1.34 Å. At a charge of +2, one O atom nearby moves 2.2 Å, into the empty site, and then has 2 O at 1.44 to 1.48 Å.", "These energies put the crystal 41 meV per atom above its competing phases of other formulas, so it is taken as level with them, which narrows the chemical potentials' range or fixes them.", "At a charge of −1 the defect can capture an electron from the conduction-band bottom, which frees 2.44 eV. The atoms then move, by 5.8 amu^½ Å in mass-weighted distance, and give 0.77 eV to phonons, so the emission peaks at 1.67 eV. Of that relaxation, 0.29 eV is the correction for the cell's size, mostly for the ions' polarisation beyond it. The motion and its forces are only those within the cell. By the forces that set off that motion, the phonons' mean energy is 59 meV, and so the Huang–Rhys factor is 13. That makes the band 0.50 eV wide at half its height in the cold, and 0.55 eV at 300 K. The two states' parabolas cross 0.91 eV up, which is the classical barrier to capture without light. Any error in HSE06's gap passes into these energies. Stiff modes rule the phonons' mean energy, and far softer ones the atoms' motion, so that Huang–Rhys factor can't be trusted. In our tests in GaN, this method's emission peaks were 0.15 to 0.9 eV too low.", "At a charge of +2 and 0 at least one starting structure didn't settle, or rearranged the whole cell, and is left out. At a charge of 0 or above, the vacancy's holes can bond the anions around it in many ways. So further starting structures brought those anions together, or moved one towards the empty site. The most promising new structures, if any, were also relaxed in r²SCAN, and count where it finds them clearly lower. A still lower one isn't ruled out.", "With the Fermi level at the valence-band top, Ga on Mg's site and a distant vacancy of Ga together cost 2.2 eV less, so there this vacancy may turn into such a pair.", "The size correction reaches 2.0 eV, so the energy at a charge of +4 is less sure. The charges +1 and 0 are stable by 0.07 eV at most, which is within this method's error, so they may not all be stable. Each charge's spin was chosen at a k-point that splits degenerate levels, and in PBEsol unless another came close there, so a higher one may be the true one. Only the nearest neighbours are listed, so longer bonds may be left out. HSE06 often makes so wide a gap too narrow, by a few tenths of an eV or, in the widest, by over 2 eV, so levels may lie further from one edge or both than is given, and one just inside the true gap may be missed. The edges' error also passes into the formation energies of charged states, and of those with a shallow or localised carrier."], "on_the_method": {"known_error": "This sort of defect wasn't checked systematically, but donors' levels deeper than 0.1 eV were 0.4 eV from measured ones on average, and anion vacancies' 0.6 eV; formation energies were 0.5 eV off for Schottky and Frenkel pairs, nearly all in halides, and a like calculation of neutral oxygen vacancies was 0.8 eV off."}}, "run_times": {"this_property": ["Our DFT code, r²SCAN single point (24 atoms, 36 k-points): 10 s on 4 vCPUs (Intel Xeon).", "Our DFT code, HSE06 single point with band energies (24 atoms, 30 k-points, bands at 2 k-points): 93 s on 16 vCPUs (Intel Xeon).", "Our DFT code, r²SCAN single point with band energies (24 atoms, 64 k-points, bands at 4 k-points): 21 s on 4 vCPUs (Intel Xeon).", "Our DFT code, r²SCAN DFPT Γ-point phonons, permittivity and Born charges with their ground state (24 atoms, 36 k-points, further k-points of its own for the field's response): 65 s on 16 vCPUs (AMD EPYC).", "pydefect, finite-size charge corrections, 48 runs: 2 to 4 s each on 4 vCPUs, summing to 2.3 min.", "Its runs, timed or not, include those on the perfect crystal, and any on an element, but not those behind its hull of competing phases."]}}